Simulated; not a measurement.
{"series": "Capture at the (+2/+1) level of Si_Ga in zinc-blende GaAs, alone and with a neighbouring defect", "what_changes": "the neighbour", "about": "These values are gathered from the members' own records, and the series may have further members that aren't given here. A pair of members is compared in the methods that have both. The methods disagree on it if two put it in opposite orders, each by more than any stated margin, and it's otherwise too close to tell if one is within that margin. Signs are counted likewise. A percentage is null where the mean size is within the margin. Agreement between methods doesn't show that they're right.", "quantities": [{"quantity": "the level above the valence band, in eV", "methods_and_checks": ["DFT, in supercells of 120 to 224 sites, with the screened hybrid HSE06, r²SCAN with 1/ε∞ of exact exchange (DD-r²SCAN), the middle-range hybrid HISS and plain r²SCAN. Each has its own band edges and its own curves, along the line between the two charges' minima. A small v is a vacancy. HSE06's levels passed their lab check, missing 55 measured ones, mostly in Si, Ge and GaN, by 0.13 eV on average (10% of the gap), while HISS's and r²SCAN's failed it. HSE06's differences within a host missed by 0.14 eV, nearly their own mean size, its only three in oxides were about 0.4 eV too shallow, and no gate oxide or silicon nitride was checked."], "members": [{"member": "Si_Ga–v_As", "note": "+1 is never the stable charge. Its own record has further notes.", "HSE06": 0.65, "DD-r²SCAN": 0.63, "HISS": 0.98, "r²SCAN": 0.37}, {"member": "O_As–Si_Ga", "note": "+1 is never the stable charge.", "HSE06": 0.87, "DD-r²SCAN": 0.8, "HISS": 1.07, "r²SCAN": 0.58}, {"member": "S_As–Si_Ga", "note": "Its own record has further notes.", "HSE06": 1.0, "DD-r²SCAN": 0.92, "HISS": 1.14}, {"member": "As_Ga–Si_Ga", "note": "Its own record has further notes.", "HSE06": 0.48, "HISS": 0.67}, {"member": "Se_As–Si_Ga", "note": "+1 is never the stable charge. Its own record has further notes.", "HSE06": 1.12, "DD-r²SCAN": 1.06, "HISS": 1.29}]}, {"quantity": "the mean of the two charges' relaxation energies, in eV", "methods_and_checks": ["DFT, in supercells of 120 to 224 sites, with the screened hybrid HSE06, r²SCAN with 1/ε∞ of exact exchange (DD-r²SCAN), the middle-range hybrid HISS and plain r²SCAN. Each has its own band edges and its own curves, along the line between the two charges' minima. A small v is a vacancy. These missed their lab check: 20 in HSE06, mostly in GaN, were too large by 0.17 eV on average (53% of their mean), as an offset and not a factor, though changes within a host were good to 28%."], "members": [{"member": "Si_Ga–v_As", "note": "+1 is never the stable charge. Its own record has further notes."}, {"member": "O_As–Si_Ga", "note": "+1 is never the stable charge."}, {"member": "S_As–Si_Ga", "note": "Its own record has further notes. HSE06's, DD-r²SCAN's, HISS's and r²SCAN's rest on an extended curve."}, {"member": "As_Ga–Si_Ga", "note": "Its own record has further notes."}, {"member": "Se_As–Si_Ga", "note": "+1 is never the stable charge. Its own record has further notes. HSE06's, DD-r²SCAN's, HISS's and r²SCAN's rest on an extended curve."}]}, {"quantity": "the classical barrier to capturing an electron, in eV, where the level is in the gap and the curves give one under 2.5", "methods_and_checks": ["DFT, in supercells of 120 to 224 sites, with the screened hybrid HSE06, r²SCAN with 1/ε∞ of exact exchange (DD-r²SCAN), the middle-range hybrid HISS and plain r²SCAN. Each has its own band edges and its own curves, along the line between the two charges' minima. A small v is a vacancy. These missed their lab check: half of 16 in HSE06 were 0.12 to 2.3 eV where the measured activation energy is under 0.09, so a high one doesn't show that the real capture is slow."], "members": [{"member": "Si_Ga–v_As", "note": "+1 is never the stable charge. Its own record has further notes. HSE06's is not found, as the level stops moving."}, {"member": "O_As–Si_Ga", "note": "+1 is never the stable charge.", "HSE06": 0.09, "r²SCAN": 0.01}, {"member": "S_As–Si_Ga", "note": "Its own record has further notes. HSE06's, DD-r²SCAN's, HISS's and r²SCAN's rest on an extended curve.", "HSE06": 0.02, "DD-r²SCAN": 0.01, "HISS": 0.0, "r²SCAN": 0.04}, {"member": "As_Ga–Si_Ga", "note": "Its own record has further notes. r²SCAN's rests on an extended curve."}, {"member": "Se_As–Si_Ga", "note": "+1 is never the stable charge. Its own record has further notes. HSE06's, DD-r²SCAN's, HISS's and r²SCAN's rest on an extended curve.", "HSE06": 0.01, "DD-r²SCAN": 0.0, "HISS": 0.0, "r²SCAN": 0.03}]}, {"quantity": "the classical barrier to capturing a hole, in eV, where the level is in the gap and the curves give one under 2.5", "methods_and_checks": ["DFT, in supercells of 120 to 224 sites, with the screened hybrid HSE06, r²SCAN with 1/ε∞ of exact exchange (DD-r²SCAN), the middle-range hybrid HISS and plain r²SCAN. Each has its own band edges and its own curves, along the line between the two charges' minima. A small v is a vacancy. These missed their lab check: half of 16 in HSE06 were 0.12 to 2.3 eV where the measured activation energy is under 0.09, so a high one doesn't show that the real capture is slow."], "members": [{"member": "Si_Ga–v_As", "note": "+1 is never the stable charge. Its own record has further notes.", "HSE06": 0.05, "DD-r²SCAN": 0.05, "HISS": 0.03, "r²SCAN": 0.06}, {"member": "O_As–Si_Ga", "note": "+1 is never the stable charge. HSE06's, DD-r²SCAN's and r²SCAN's rest on an extended curve.", "HSE06": 0.06, "DD-r²SCAN": 0.04, "r²SCAN": 0.01}, {"member": "S_As–Si_Ga", "note": "Its own record has further notes.", "HSE06": 0.08, "DD-r²SCAN": 0.06, "HISS": 0.09, "r²SCAN": 0.02}, {"member": "As_Ga–Si_Ga", "note": "Its own record has further notes.", "r²SCAN": 0.04}, {"member": "Se_As–Si_Ga", "note": "+1 is never the stable charge. Its own record has further notes."}]}]}